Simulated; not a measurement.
{"formula": "Sr2Rh4Sn3Sb", "space_group": "P-4m2", "property": "Bader charges", "method": {"name": "r²SCAN, with Bader's analysis of the density", "program": "our DFT code", "known_error": "In our tests on over 100 crystals, our DFT code's and VASP's mean charges of an element differed by 0.01 e in the median, and by about 0.3 e at most, in perchlorates, where our DFT code's match a calculation with all the electrons."}, "notes": ["Sites are numbered by element in the order of the structure's list, and are given only where an element's atoms differ by 0.05 e or more.", "A Bader charge is not an oxidation state: in a salt it's usually smaller, and in an alloy it also counts how the atoms share the space.", "Our own script averages the atoms' charges, and gives any maximum of the density on a bond between two like atoms of a non-metal or metalloid to those atoms.", "Electrons between the atoms, as in an electride, count as an atom's unless the density has a maximum there.", "The values leave out spin–orbit coupling."], "structure": {"cell": {"a": 4.571, "c": 10.619}, "sites": [["Sr", "2g", 0, 0.5, 0.2461], ["Rh", "1a", 0, 0, 0], ["Rh", "1b", 0.5, 0.5, 0], ["Rh", "2g", 0, 0.5, 0.6256], ["Sn", "1c", 0.5, 0.5, 0.5], ["Sn", "2g", 0, 0.5, 0.8747], ["Sb", "1d", 0, 0, 0.5]], "relaxed_in": "r²SCAN", "starting_structure": "a calculated one from the Alexandria database"}, "values": {"mean_charges_e": {"Sr": 1.42, "Rh": -0.91, "Sn": 0.26, "Sb": 0.03}, "charges_of_unlike_sites_e": {"Rh1": -0.79, "Rh2": -0.79, "Rh3": -1.03, "Sn1": 0.35, "Sn2": 0.21}, "mean_basin_volumes_Å3": {"Sr": 18.8, "Rh": 23.4, "Sn": 22.3, "Sb": 23.9}}, "ground_state": {"method": "r²SCAN", "program": "our DFT code", "energy_above_hull_meV_per_atom": 17, "magnetic_order": "none"}, "run_times": {"this_property": ["Our DFT code, r²SCAN single point with Bader charges (10 atoms, 384 k-points): 48 s on 4 vCPUs (AMD EPYC)."]}}